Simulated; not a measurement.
{"formula": "V2O3(SeO3)2", "space_group": "P2_1/c", "property": "point defect", "of": {"defect": "O vacancy", "site": ["O", "4e", 0.0643, 0.537, 0.8412]}, "method": {"name": "r²SCAN+rVV10 supercell at one k-point, searched from several starting structures in PBEsol, corrected for its size, and set against HSE06's band edges", "program": "VASP 6.6.1, with our DFT code for the band edges and the permittivity, and pydefect 0.10.1 for the correction", "known_error": "Seven anion vacancies' levels were 0.6 eV from measured ones on average; formation energies were 0.5 eV off for Schottky and Frenkel pairs, nearly all in halides, and a like calculation of neutral oxygen vacancies was 0.8 eV off."}, "notes": ["In such a compound of V, HSE06's gap may be too wide as well as too narrow, and the levels' depths err with it. The edges' error also passes into the formation energies of charged states, and of those with a shallow or localised carrier.", "The remaining notes are on the crystal's structure and ground state.", "In our tests on thirteen oxides of pentavalent V, the gap in r²SCAN was from 13% narrower than the measured one to 30% wider, and more often wider."], "caution": "Some of these results are doubtful; see the notes after them.", "values": {"host_band_gap_eV": 3.3, "stable_charges": [2, 0], "further_charges_may_be_stable": true, "transition_levels": [{"charges": "+2/0", "above_valence_band_eV": 2.09, "below_conduction_band_eV": 1.22}], "formation_energy_with_fermi_level_at_valence_band_top_eV": {"+2": -2.54, "+1": -0.31, "0": 1.63}, "formation_energy_with_fermi_level_in_mid_gap_eV": 0.76, "growth_for_these_energies": {"favours_the_defect": "most", "chemical_potentials_from_elements_at_0_K_eV": {"O": -1.19}, "in_equilibrium_with": ["elemental Se", "solid V₂O₅ from our own calculations"]}, "opposite_growth": {"chemical_potentials_from_elements_at_0_K_eV": {"O": -1.1}, "in_equilibrium_with": ["O₂ gas at 1000 K and 1 bar"], "adds_to_formation_energy_eV": 0.09}, "capture_of_a_carrier": {"charge_before": 0, "captures": "hole", "zero_phonon_line_eV": 1.94, "relaxation_energy_eV": 1.13, "mean_phonon_energy_meV": 49, "huang_rhys_factor": null, "classical_barrier_to_nonradiative_capture_eV": 0.15, "emission_peak_if_radiative_eV": 0.81, "emission_width_at_300_K_eV": 0.65}}, "structure": {"cell": {"a": 7.046, "b": 7.008, "c": 13.91, "beta": 101.2}, "sites": [["V", "4e", 0.0385, 0.1688, 0.4253], ["V", "4e", 0.388, 0.1286, 0.6313], ["Se", "4e", 0.0435, 0.72, 0.3581], ["Se", "4e", 0.4016, 0.6787, 0.6266], ["O", "4e", 0.0643, 0.537, 0.8412], ["O", "4e", 0.0918, 0.6967, 0.4829], ["O", "4e", 0.1708, 0.1707, 0.8932], ["O", "4e", 0.1864, 0.0618, 0.5305], ["O", "4e", 0.2023, 0.7355, 0.1656], ["O", "4e", 0.2025, 0.1924, 0.1654], ["O", "4e", 0.4672, 0.0974, 0.766], ["O", "4e", 0.4717, 0.7281, 0.4073], ["O", "4e", 0.4924, 0.1029, 0.3867]], "relaxed_in": "r²SCAN+rVV10", "starting_structure": "a calculated one from the Materials Project"}, "ground_state": {"method": "r²SCAN+rVV10", "program": "our DFT code", "energy_above_hull_meV_per_atom": 0, "magnetic_order": "none"}, "notes_on_the_results": {"notes": ["Charges from +2 to 0 were calculated, in a supercell of 104 atoms whose images lie 9.9 Å apart. There, at one mean-value k-point, away from Γ, VASP relaxed nine defect structures with PBEsol, and then, with r²SCAN+rVV10, the best at each charge that the defect held. A relaxation stops, often at its first step in the second functional, once it is predicted to gain under 4 meV more in the first or 8 meV in the second, and that gain is counted. One that runs out of steps may have up to 50 meV left. The size correction (after Kumagai and Oba) uses a static permittivity of 5 to 26 by axis. Of three sites it is on the one that is lowest at a charge of +2, by 0.30 and 0.54 eV in PBEsol. Its other charges were started only there, and on another site its levels may differ. Of the nine sites that O has, only three were calculated.", "Aligned by the mean electrostatic potential, HSE06's valence-band top lies 0.55 eV below r²SCAN+rVV10's, and its conduction-band bottom 0.56 eV above r²SCAN+rVV10's, whose gap is 2.20 eV with the supercell's settings. Unless it is said below, a deep level stays put while those edges move, so its depth changes by that edge's shift.", "The level (+2/0) takes more than one electron at once (negative U), and there the charge +1 lies 0.14 eV higher.", "At a charge of +2, its nearest Se (at first 1.73 Å away) moves about 0.7 Å outwards, and its nearest V (at first 1.89 Å away) moves about 0.35 Å outwards. At a charge of 0, its nearest Se (at first 1.73 Å away) moves about 0.5 Å inwards, and its nearest V (at first 1.89 Å away) moves about 0.1 Å outwards.", "At a charge of 0 the defect can capture a hole from the valence-band top, which frees 1.94 eV. The atoms then move, by 8.0 amu^½ Å in mass-weighted distance, and give 1.13 eV to phonons, so the emission peaks at 0.81 eV. Of that relaxation, 0.22 eV is the correction for the cell's size, mostly for the ions' polarisation beyond it. The motion and its forces are only those within the cell. By the forces that set off that motion, the phonons' mean energy is 49 meV, and so the Huang–Rhys factor is 23. That makes the band 0.56 eV wide at half its height in the cold, and 0.65 eV at 300 K. The two states' parabolas cross 0.15 eV up, which is the classical barrier to capture without light. Any error in HSE06's gap passes into these energies. This capture is at the level (+1/0), 1.94 eV above the valence-band top and 1.36 eV below the conduction-band bottom. That isn't among the levels above, since the state at a charge of +1 misses being stable by 0.14 eV where it comes nearest. In that state, with one unpaired electron and 49% of the atoms' spin on one Se, its nearest Se (at first 1.73 Å away) moves about 0.15 Å outwards, and its nearest V (at first 1.89 Å away) moves about 0.35 Å outwards. Stiff modes rule the phonons' mean energy, and far softer ones the atoms' motion, so that Huang–Rhys factor can't be trusted. The hole is taken from its band's edge, though by this method it first traps itself in this crystal, by 0.55 eV, which would lower the zero-phonon line by as much. In our tests in GaN, this method's emission peaks were 0.15 to 0.9 eV too low.", "No run was made at a negative charge, since the search stops where PBEsol shows no level of the defect's own for more electrons, so such a state isn't ruled out.", "O₂ is taken as no richer than at 1000 K and 1 bar, and all else is at 0 K. With the Fermi level less than 1.27 eV above the valence-band top its energy is below zero, so it would form until it had pushed the Fermi level back.", "The remaining notes are on the crystal's structure and ground state.", "Learned potentials relaxed some other structures of this formula and put them higher, and DFT didn't calculate them, so one may still be lower."]}, "run_times": {"this_property": ["Our DFT code, r²SCAN single point, 2 runs (52 atoms): 10 s (18 k-points) and 24 s (72 k-points) on 16 vCPUs (AMD EPYC).", "Our DFT code, r²SCAN single point with band energies, 3 runs (52 atoms): from 13 s (18 k-points, bands at 5 k-points) to 37 s (18 k-points, bands at 66 k-points) on 16 vCPUs (AMD EPYC), summing to 64 s.", "Our DFT code, HSE06 single point (52 atoms, 18 k-points): 4.8 min on 32 vCPUs (AMD EPYC).", "Our DFT code, r²SCAN DFPT Γ-point phonons, permittivity and Born charges with their ground state (52 atoms, 24 k-points, further k-points of its own for the field's response): 5.8 min on 16 vCPUs (AMD EPYC).", "pydefect, finite-size charge corrections, 10 runs: 2 to 5 s each on 4 vCPUs, summing to 30 s.", "Its runs, timed or not, include those on the perfect crystal, and any on an element, but not those behind its hull of competing phases."]}}